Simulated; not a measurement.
{"formula": "RuAs2", "space_group": "Pnnm", "property": "an insulator's optical gap, which is its quasiparticle gap less the exciton's binding", "method": {"name": "G₀W₀ with the Wannier–Mott model, starting from the crystal as relaxed in r²SCAN", "program": "dft", "as_run": ["Optical gap by G₀W₀, with the Wannier–Mott model in place of the Bethe–Salpeter equation, in the DFT code, from r²SCAN's states on its structure from r²SCAN. Spin–orbit coupling, phonons and the ions' screening are left out."], "by_quantity": ["optical gap: G₀W₀ and the Wannier–Mott model, for the lowest exciton, which may be dark or indirect; estimated for the indirect exciton, with the direct one at 1.09 eV, and with the binding by the Wannier–Mott model"], "in_general": "The lowest singlet exciton's binding energy is taken off G₀W₀'s gap from r²SCAN, which copper can make 1 eV too low. Spin–orbit coupling, phonons and the ions' screening are left out. The result missed 45 measured optical gaps above 3 eV by 0.4 eV on average, against HSE06's 0.8. It was 0.3 eV too high in d⁰ and f⁰ oxides under 5 eV, probably partly because our basis is incomplete, and averaged 0.3 too low above 5 eV. The DFT code calculates the quasiparticle levels and solves the equation. Our own scripts extrapolate both in k-points and basis, subtract the binding from the gap, and use the Wannier–Mott formula for an exciton that is too wide.", "caveats": ["No parameter was fitted to measurement, but r²SCAN is G₀W₀'s usual start here because it came nearest to measured gaps in tests, which may have included this crystal."]}, "notes": ["Optical gap by G₀W₀, with the Wannier–Mott model in place of the Bethe–Salpeter equation, in the DFT code, from r²SCAN's states on its structure from r²SCAN. Spin–orbit coupling, phonons and the ions' screening are left out."], "structure": {"cell": {"a": 5.435, "b": 6.202, "c": 3.001}, "sites": [["Ru", "2a", 0, 0, 0], ["As", "4g", 0.1708, 0.3668, 0]], "relaxed_in": "r²SCAN", "starting_structure": "a measured one from the Crystallography Open Database"}, "values": {"optical_gap_by_G₀W₀_and_the_Wannier–Mott_model_in_eV": "0.83 (estimated for the indirect exciton, with the direct one at 1.09 eV, and with the binding by the Wannier–Mott model)", "energy_of_the_lowest_direct_exciton_by_G₀W₀_and_the_Wannier–Mott_model_in_eV": 1.09, "excess_of_the_least_direct_gap_over_the_band_gap_by_G₀W₀_before_the_exciton_in_eV": 0.27, "binding_energy_of_the_exciton_that_the_optical_gap_counts_in_eV": "0.02 (by the Wannier–Mott model)", "band_gap_by_G₀W₀_before_the_exciton_in_eV": 0.85, "is_found_to_have_a_dark_or_weak_lowest_exciton_with_no_bright_line_within_0.4_eV_(counted_as_no_if_its_brightness_isn't_calculated)": false}, "notes_on_the_results": {"notes": ["Band gap by G₀W₀: 0.85 eV, indirect, from a point near k = (0, 0.5, 0.18) to a point near k = (0, 0, 0.23). The least direct gap is 1.11 eV, at a point near k = (0, 0.25, 0.25). In r²SCAN the valence-band top is at a point near k = (0.5, 0.5, 0.16), where G₀W₀'s band is too near its own top to tell which is higher. Here k is in the reciprocal axes of the conventional cell.", "The bands' curvature at r²SCAN's least direct gap suggests an exciton with a radius of 22 Å, too wide for the equation's k-meshes, so the equation wasn't tried. The Wannier–Mott model stands in, with r²SCAN's masses and an electronic permittivity of 19.77 by perturbation theory. It gives a binding energy of 0.02 eV. The exciton's brightness isn't calculated.", "Optical gap: 0.83 eV, with a numerical error of about 0.09 eV. That is an estimate of the indirect exciton's energy. Only the direct exciton is calculated, which lies at 1.09 eV, and the indirect one is taken to be bound as strongly. Light makes an indirect exciton only with a phonon, so absorption begins weakly."], "on_the_method": {"caveats": ["The bands' curvature at r²SCAN's least direct gap suggests an exciton with a radius of 22 Å, too wide for the equation's k-meshes, so the equation wasn't tried. The Wannier–Mott model stands in, with r²SCAN's masses and an electronic permittivity of 19.77 by perturbation theory. It gives a binding energy of 0.02 eV.", "Optical gap: 0.83 eV, with a numerical error of about 0.09 eV. That is an estimate of the indirect exciton's energy."], "uncertainty_of_the_calculation": {"optical gap": "0.09 eV"}}}, "run_times": {"this_calculation": ["G₀W₀@r²SCAN quasiparticle energies with their ground state, 5 runs (6 atoms): from 4 s (4 k-points, 276 bands, 100 eV screening cutoff) to 36 s (4 k-points, 1,884 bands, 400 eV screening cutoff) on 4 vCPUs (AMD EPYC), summing to 75 s.", "G₀W₀@r²SCAN quasiparticle energies with their ground state (6 atoms, 128 k-points, 276 bands, 100 eV screening cutoff): 12 s on 16 vCPUs (AMD EPYC).", "r²SCAN single point with band energies, 3 runs (6 atoms): from 5 s (224 k-points, bands at 34 k-points) to 6 s (360 k-points, bands at 1 k-point) on 4 vCPUs (AMD EPYC), summing to 17 s.", "r²SCAN DFPT permittivity and Born charges with their ground state (6 atoms, 450 k-points, 1,800-point k-mesh for the field's response in a reduced basis, 4,032-point k-mesh for the sum of the electric susceptibility): 2.5 min on 16 vCPUs (AMD EPYC).", "Together these used 49 vCPU-minutes."]}}